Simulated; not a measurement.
{"step": "Rh(CH2CHCH2)3* + O* → Rh(CH2CHCH2)2* + CH2CHCH2O*", "covered_by": "O*, 8 in the cell, or 5.1 a nm²", "face": "Rh(111)", "about": "Part of a network of reactions for the thermal atomic layer deposition of Rh on itself. The slab was cut from the crystal at rev-vdW-DF2's lattice (a = 3.811 Å), and is 6.6 Å thick, with its lowest 50% of atoms held. In rev-vdW-DF2's tests of this slab with Cl, CO and an adatom, a finer k-mesh than the energies' moved an energy of adsorption by up to 0.01 eV (0.6%), a wider cell (where the site was the same) by 0.04 eV (2.1%), and more held layers by 0.06 eV (3.0%), where the percentages are of those energies' mean size. The clean slab has no moment in rev-vdW-DF2, but r²SCAN+rVV10 has a magnetic state that is 3 meV an atom lower, which isn't used.", "method": "Plane-wave PAW DFT in our DFT code. rev-vdW-DF2 made the structures and vibrations, from starts that learned potentials proposed, and r²SCAN+rVV10, optB88-vdW and RPBE are single points on those structures. optB88-vdW is close kin to rev-vdW-DF2, so their agreement shows little. RPBE has no dispersion, so it binds large fragments too weakly, to the slab and to each other. A star marks what is adsorbed. Energies are electronic, with no zero-point energy unless they say so. PET-MAD ran with D3 dispersion. The slab is Rh100, with its lowest 50 atoms held, in a cell of 1.57 nm² by 27.5 Å, with a dipole correction. Its k-mesh is 2×2 shifted for structures and 3×3 for energies, which are extrapolated from a Gaussian smearing of 0.2 eV. Each energy had a search for lower electronic states. rev-vdW-DF2's also tested for a magnet, and the other methods have spin only where it found one. In a bond or a structure the slab's atoms are marked (s) and the layer's (l), and z is from the slab's highest atom under the layer alone. Atoms count as bonded within 1.22 times the sum of their covalent radii plus 0.1 Å, and hollows of different stacking aren't told apart. Wavenumbers are with the slab held still, so by the reduced mass the stretch of a bond to one of its atoms is too low, by up to about half where that atom is much the lighter. The layer is held still too, so the stretch of a heavy atom's bond to one of its light atoms can be several times too low. The layer's copies are spectators, and whatever the equation names is added to them. Every structure has that same count, which stay whole on the slab but are arranged anew, and its energy is taken against the layer alone, as its own search arranged it, which needn't be the lowest way. What is added can squeeze the spectators into the rest of a small cell, which can cost more than on a wide face at this coverage. Only a metal atom that is added, bare or in a complex, may bond to spectators, and not if one of its ligands is their like. Any other bond to one counts as another species, and so as another step. Whether such a layer would form, or last at a process's temperature, isn't tested here. Each reactant and product is at its lowest found, in a cell of its own with the whole layer. But Rh(CH2CHCH2)3* was sought by landing the free molecule, so a lower form may lie behind a barrier. A path may pass through such a form, and the values still count from the given one.", "the_layer_alone_in_rev-vdW-DF2": {"copies_by_their_bonds": {"O to 3 Rh": 8}}, "search": "The learned potential PET-MAD began 64 scans, and refined the lowest. Another search began from a low pose of Rh(CH2CHCH2)3* that DFT had relaxed. DFT tried only the lowest few paths, and a lower one may exist. Moves between sites, of the spectators too, are taken to be faster than the step.", "known_errors": ["Against 15 barriers of small molecules on Ru, Rh, Ir and NiAl, derived from measurements (three are those of functionals that match molecular beams, one of them RPBE), the mean absolute error was 0.41 eV (46% of the mean size) in rev-vdW-DF2, 0.50 (55%) in r²SCAN+rVV10, 0.35 (39%) in optB88-vdW and 0.16 (18%) in RPBE. On average rev-vdW-DF2 put the 7 from the gas 0.56 eV (77%) too low, the 5 splittings on the surface 0.29 eV (31%) too low and the 3 recombinations 0.28 eV (22%) too high. In rev-vdW-DF2, 29 differences between them of over 0.2 eV (0.87 on average) were 58% off, and 86% had the right sign. So rev-vdW-DF2 missed our pass mark (0.2 eV and 25%, with differences under 50% off and 85% right in sign). RPBE met it. Trends between faces are barely tested. No measured case had a halogen, a precursor or a large ligand, or was on Mo or a silicide.", "In all 26 whole reactions that were checked against tabulated enthalpies (of metal halides, carbonyls and RuO₄), all four methods put the way from the gaseous precursor to the film too far uphill, by a mean 1.6 to 1.9 eV a molecule (47% to 57% of the mean size). Their spread doesn't show this error, and how it's shared among the steps is unknown.", "That check is of clean faces. Among spectators only two values were checked, water's binding among O on Ru and CO's barrier to burning among O on Rh (with 0.44 of a layer, against the measured 0.5), and the mean absolute error was 0.18 eV (20% of the mean size) in rev-vdW-DF2, 0.33 (37%) in r²SCAN+rVV10, 0.18 (21%) in optB88-vdW and 0.27 (30%) in RPBE. These are too few for a pass.", "A lower arrangement may exist. A fragment that is no step's reactant has seldom had such a start.", "Of 161 random states and tops on covered faces, a search twice as long from another seed found one lower by over 0.1 eV for 29 (18%), by 1.12 eV at most, and only a higher one for 25. It found one for 1 of the 2 that had none.", "In 14 random cases with no spin in the narrower cells, VASP's r²SCAN+rVV10 gave the saddles' heights over their two ends within 0.008 eV of this program's on average (1.0% of their mean size), and 0.04 eV at worst."], "outcome": "The top is a saddle that was converged on DFT's forces, with a negative curvature along its mode. DFT relaxations from its two sides gave the structures before and after it. Those could stop at 0.05 eV/Å, so either may be a shelf and no true minimum. It's the highest point of a path of several stages, not all of which DFT followed.", "top_above_the_reactants_eV": {"covered": {"rev-vdW-DF2": 1.26, "r²SCAN+rVV10": 1.26, "optB88-vdW": 1.24, "RPBE": 1.44, "range": "0.20 eV, 15% of their mean size (0.02 eV without RPBE)"}, "clean": {"rev-vdW-DF2": 1.43, "r²SCAN+rVV10": 1.58, "optB88-vdW": 1.31, "RPBE": 1.15}}, "rates": {"about": "By transition-state theory, at kT/h over the highest in free energy of the top and the two sides, with no tunnelling, diffusion or count of equivalent paths. Where two fragments meet, a constant is per site, and is to be multiplied by both coverages. The adsorbate's atoms vibrate harmonically on a rigid slab, with imaginary modes and those under 50 cm⁻¹ raised to that, which understates the entropy of what is loosely bound. They leave out the layer's own vibrations and the entropy of its arrangements. The products apart have no energy here, so no rise to them is counted.", "°C": [200, 300, 400], "forward": {"rev-vdW-DF2_zero_point_change_to_the_top_eV": -0.07, "rev-vdW-DF2_prefactor_over_the_top_at_300_°C_per_s": "6.0e+13", "log10_rate_constant_per_s": {"rev-vdW-DF2": [0.9, 3.2, 4.9], "r²SCAN+rVV10": [1.0, 3.3, 4.9], "optB88-vdW": [1.2, 3.5, 5.1], "RPBE": [-1.0, 1.7, 3.6], "range": [2.2, 1.8, 1.5], "range_without_RPBE": [0.3, 0.3, 0.2]}}}, "in_rev-vdW-DF2": {"apart": {"Rh(CH2CHCH2)3*": "Rh to 3 Rh; C to 1 Rh (×3); C to 2 Rh; H to 1 Rh", "O*": "O to 3 Rh"}, "along_the_path": {"before": {"eV_against_the_top_on_the_structures_mesh": -1.28, "parting_Rh1–C13_Å": 2.21, "forming_C15–O26_Å": 3.15, "bonded": "Rh to 3 Rh; C to 1 Rh (×4); C to 2 Rh; H to 1 Rh; O to 3 Rh"}, "top": {"eV_against_the_top_on_the_structures_mesh": 0.0, "parting_Rh1–C13_Å": 2.34, "forming_C15–O26_Å": 1.91, "bonded": "Rh to 3 Rh; C to 1 Rh (×4); C to 2 Rh; H to 1 Rh; O to 3 Rh"}, "after": {"eV_against_the_top_on_the_structures_mesh": -0.68, "parting_Rh1–C13_Å": 2.1, "forming_C15–O26_Å": 1.44, "bonded": "Rh to 3 Rh; C to 1 Rh (×4); C to 2 Rh; H to 1 Rh; O to 2 Rh"}}, "at_the_top": {"bonds_to_the_slab_Å": {"Rh1–Rh(s)": [2.52, 2.62, 2.65], "C7–Rh(s)": [2.12], "C10–Rh(s)": [2.17], "C18–Rh(s)": [2.12], "C21–Rh(s)": [2.48], "C23–Rh(s)": [2.21, 2.41], "H24–Rh(s)": [1.96], "O26–Rh(s)": [2.01, 2.06, 2.13]}, "own_bonds_Å": {"Rh1–C2": 2.2, "Rh1–C5": 2.25, "C2–C5": 1.41, "C5–C7": 1.47, "Rh1–C13": 2.34, "C10–C13": 1.45, "C13–C15": 1.41, "Rh1–C21": 2.43, "C18–C21": 1.45, "Rh1–H22": 1.95, "C21–C23": 1.43}, "bader_charge_e": -0.53, "bader_charges_e": {"Rh1": 0.26, "C2": -0.12, "C5": -0.05, "C7": -0.1, "C10": -0.1, "C13": -0.09, "C15": 0.1, "C18": -0.1, "C21": -0.09, "C23": -0.15, "O26": -0.75}, "work_function_eV": {"the_layer_alone": 6.08, "with_it": 4.78}, "wavenumbers_cm-1": "429i 66 82 89 111 130 141 149 160 167 171 189 209 257 259 302 343 348 354 363 397 408 426 437 452 472 509 639 663 678 693 726 754 853 862 883 917 927 930 947 950 960 989 994 996 1004 1043 1050 1079 1096 1162 1178 1186 1214 1293 1329 1354 1387 1404 1406 1407 1451 1471 2521 2572 2826 2917 2946 2947 2989 3005 3026 3027 3035 3059 3068 3084 3115", "to_the_nearest_spectators_Å": ["O26–O(l) 2.80", "O26–O(l) 2.87", "H6–O(l) 2.96"], "structure_Å": "Rh1 0.00 0.00 2.03; C2 -1.09 0.64 3.83; H3 -1.79 -0.14 4.16; H4 -0.39 0.98 4.59; C5 -1.48 1.51 2.80; H6 -0.95 2.47 2.71; C7 -2.80 1.45 2.14; H8 -3.34 2.40 2.26; H9 -3.42 0.62 2.51; C10 2.90 1.49 2.21; H11 2.51 2.49 2.45; H12 3.99 1.43 2.35; C13 2.17 0.40 2.82; H14 1.29 0.66 3.46; C15 2.75 -0.87 3.02; H16 3.83 -0.98 3.00; H17 2.22 -1.61 3.63; C18 -0.06 -3.49 2.08; H19 0.94 -3.49 2.51; H20 -0.62 -4.41 2.30; C21 -0.83 -2.27 2.28; H22 -0.43 -1.58 3.08; C23 -2.21 -2.19 1.93; H24 -2.73 -3.20 1.87; H25 -2.86 -1.49 2.46; O26 2.58 -1.74 1.33; Rh(s) -1.41 -1.16 0.15; Rh(s) 1.30 -1.03 -0.04; Rh(s) 0.00 1.33 -0.11; Rh(s) -2.70 1.25 0.03; Rh(s) 2.71 1.32 0.06; Rh(s) 0.01 -3.47 -0.04; Rh(s) -2.70 -3.44 -0.08; Rh(s) 2.63 -3.44 0.04; Rh(s) 4.01 -1.03 0.03; O(l) 5.38 -1.77 1.24; O(l) 3.96 -4.25 1.25; O(l) -1.39 5.00 1.24"}}, "notes": ["Some of the clean face's values are from a cell of another width."], "doubts": ["Some of these results are doubtful; see the notes after them."], "notes_on_the_results": {"doubts": ["On PET-MAD 8 of 64 starts of Rh(CH2CHCH2)3* on the clean face broke up, so it may split as it lands. Its state is only the lowest that stayed whole.", "Past the top the new bond has formed, but the products are still joined. DFT didn't follow the rest of the way, so the barrier may be too low.", "On the clean face, past the top the new bond has formed, but the products are still joined. DFT didn't follow the rest of the way, so the barrier may be too low."]}, "run_times": ["a search for a fragment's layers with the learned potential PET-MAD (133 atoms): 1,316 s on 16 vCPUs (AMD EPYC).", "anneals by molecular dynamics, and relaxations with a learned potential, and not DFT (108 atoms): 112 s on one shared H100.", "relaxations with a learned potential, and not DFT (108 atoms): 1 s on one shared H100.", "rev-vdW-DF2 relaxation of a slab in our DFT code, 4 runs (108 atoms): 73 to 109 s each on 16 vCPUs (AMD EPYC).", "rev-vdW-DF2 single point on a slab in our DFT code, with a search for lower electronic states, 4 runs (108 to 134 atoms): 65 to 2,656 s each on 16 vCPUs (AMD EPYC, AMD EPYC 9755).", "a search for a fragment's poses with the learned potential PET-MAD (125 atoms): 641 s on 16 vCPUs (AMD EPYC).", "a search for a step's saddles with the learned potential PET-MAD, 3 runs (126 to 134 atoms): 5,239 to 6,554 s each on 16 vCPUs (AMD EPYC).", "a search for a fragment's poses among spectators with the learned potential PET-MAD (133 atoms): 521 s on 16 vCPUs (Intel Xeon).", "a run of our DFT code that needed more memory (134 atoms): 3,830 s on 16 vCPUs (AMD EPYC).", "rev-vdW-DF2 search for a saddle and its ends in our DFT code, with the learned potential PET-MAD choosing the steps (134 atoms): 3,180 s on 32 vCPUs (Intel Xeon).", "r²SCAN+rVV10 single point on a slab in our DFT code, with a search for lower electronic states, 2 runs (108 to 134 atoms): 341 to 733 s each on 16 vCPUs (AMD EPYC).", "optB88-vdW single point on a slab in our DFT code, with a search for lower electronic states, 2 runs (108 to 134 atoms): 108 to 253 s each on 16 vCPUs (AMD EPYC).", "RPBE single point on a slab in our DFT code, with a search for lower electronic states, 2 runs (108 to 134 atoms): 83 to 141 s each on 16 vCPUs (AMD EPYC).", "rev-vdW-DF2 search for a saddle and its ends in our DFT code, with the learned potential PET-MAD choosing the steps, 2 runs (134 atoms): 521 to 3,056 s each on 16 vCPUs (AMD EPYC, AMD EPYC 9755).", "rev-vdW-DF2 force constants of an adsorbate by finite differences in our DFT code, 5 runs (134 atoms): 2,643 to 3,035 s each on 16 vCPUs (AMD EPYC 9755)."]}